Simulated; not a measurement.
{"formula": "BaRhSn5", "space_group": "P4/mmm", "property": "relaxed structure and formation energy", "method": {"name": "r²SCAN", "program": "dft", "known_error": "On alloys and other crystals with few anions or none in our tests, it missed measured formation enthalpies by 0.05 eV per atom and volumes by 1.5% on average. Its competing phases and elements may have used any of our builds. Put on one zero, their energies agreed within 0.13 meV per atom in nine of ten, but about one magnetic run in fifty ended in another state."}, "notes": ["A learned potential took the relaxation's first steps, and DFT finished it. No distortion of lower symmetry was looked for, except any that an order of spins or orbitals brings, so the crystal may be unstable against one.", "The values with spin–orbit coupling rest on a further run, with no atom moved. All the others leave it out.", "The hull is built from a list of measured and predicted phases of these elements, in the same method. Most of those were relaxed by a learned potential and then loosely by DFT, which in a few left the potential's cell as it was.", "In our tests the cohesive energies of 22 transition metals missed by 0.4 eV per atom on average, and a compound carries its elements' errors in proportion.", "The states at the Fermi level are averaged over about 0.1 eV.", "A label such as Sn1 counts that element's sites, in the structure's order.", "The formation energy is relative to bcc Ba, fcc Rh and grey Sn.", "Our list of phases has no other structure of this formula, so none was compared.", "r²SCAN puts grey tin, the reference for Sn, about 0.1 eV per atom too far below white tin, the metal (against the real difference in Mehl et al., arXiv:2010.07168). So a metal's formation energy can be about 0.1 eV too high for each Sn atom, as our fit to measured intermetallics also finds, with a wide scatter. That changes its energy above the hull only where elemental Sn is a competing phase."], "structure": {"cell": {"a": 4.795, "c": 7.98}, "sites": [["Ba", "1a", 0, 0, 0], ["Rh", "1b", 0, 0, 0.5], ["Sn", "1c", 0.5, 0.5, 0], ["Sn", "4i", 0, 0.5, 0.3142]], "relaxed_in": "r²SCAN", "before_relaxation": {"source": "a calculated one from the Alexandria database", "space_group": "P4/mmm", "cell": {"a": 4.819, "c": 8.054}, "sites": [["Ba", "1a", 0, 0, 0], ["Rh", "1b", 0, 0, 0.5], ["Sn", "1c", 0.5, 0.5, 0], ["Sn", "4i", 0, 0.5, 0.3142]]}}, "values": {"formation_energy_eV_per_atom": -0.359, "energy_above_hull_meV_per_atom": 114, "cohesive_energy_eV_per_atom": 3.76, "band_gap_eV": 0.0, "states_at_fermi_level_per_eV_per_atom": 0.27, "unenhanced_sommerfeld_coefficient_mJ_per_K2_per_mol_of_atoms": 0.64, "density_g_per_cm3": 7.55, "volume_Å3_per_atom": 26.21, "magnetic_order": "none", "formation_energy_with_spin_orbit_eV_per_atom": -0.357, "band_gap_with_spin_orbit_eV": 0.0, "states_at_fermi_level_with_spin_orbit_per_eV_per_atom": 0.27, "dimensions_of_bonding": 3, "is_polar": false, "nearest_neighbours_Å": {"Rh–Sn": 2.82, "Ba–Sn": 3.39}, "neighbours": {"Ba": "12 Sn (4 at 3.39 and 8 at 3.47 Å) [cuboctahedron]", "Rh": "8 Sn at 2.82 Å [cube]", "Sn1": "4 Ba at 3.39 Å and 8 Sn at 3.47 Å [cuboctahedron]", "Sn2": "2 Rh at 2.82 Å, 7 Sn (1 at 2.96, 4 at 3.39 and 2 at 3.47 Å) and 2 Ba at 3.47 Å"}, "shortest_distances_of_other_pairs_Å": {"Ba–Rh": 3.99}, "lowest_mixture_of_other_formulas": [{"formula": "BaSn2", "space_group": "P-3m1", "share_of_atoms": 0.429, "formation_energy_eV_per_atom": -0.696, "structure_is_from": "the Materials Project"}, {"formula": "RhSn2", "space_group": "Fm-3m", "share_of_atoms": 0.429, "formation_energy_eV_per_atom": -0.407, "structure_is_by_analogy": true}, {"formula": "Sn", "share_of_atoms": 0.143}], "energy_above_that_mixture_meV_per_atom": 114}, "notes_on_the_results": {"notes": ["No lower state came from starting with parallel or opposed spins."]}, "run_times": {"relaxation_and_ground_state": ["The learned potential PET-MAD, first guess at the structure, which DFT may not use (7 atoms): 12 s on 4 vCPUs (AMD EPYC).", "r²SCAN single point, 9 runs: from 6 s (7 atoms, 75 k-points, spin-polarised) to 18 s (14 atoms, 128 k-points, spin-polarised, light settings) on 4 vCPUs (AMD EPYC), summing to 91 s.", "r²SCAN single point (14 atoms, 96 k-points, spin-polarised, light settings): 5 s on 16 vCPUs (AMD EPYC).", "r²SCAN relaxation (7 atoms, 192 k-points, 4 steps): 11 s on 4 vCPUs (AMD EPYC).", "r²SCAN single point with band energies (7 atoms, 256 k-points, bands at 144 k-points): 15 s on 4 vCPUs (AMD EPYC).", "r²SCAN single point with density of states (7 atoms, 108 k-points, 864-point k-mesh for the density of states): 11 s on 4 vCPUs (AMD EPYC).", "r²SCAN+SOC single point with density of states (7 atoms, 108 k-points, 864-point k-mesh for the density of states): 11 s on 16 vCPUs (AMD EPYC).", "Together these used 14 vCPU-minutes."]}}